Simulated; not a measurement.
{"formula": "Pb4Zr3TiO12", "space_group": "Pm", "property": "surface energy and band edges", "of": {"face": "(1 0 0)", "terminations": ["half a plane of Pb, with 8 O at 1.65 Å beneath it as cut", "half a plane of Pb, with 3 O at 0.35 Å beneath it as cut"]}, "method": {"name": "r²SCAN on a slab", "program": "dft"}, "notes": ["The cut leaves half of one plane on each side, and a face that ends in a whole plane can have very different values.", "The cut breaks 11.9 Pb–O (2.38 to 2.72 Å), 4.4 Zr–O (2.22 Å) and 1.5 Ti–O (2.44 Å) bonds per nm², besides 5.9 Pb–O (2.83 to 2.94 Å) contacts, for the two new faces together.", "The slab's two sides differ, so its energy and stress are their means, and any pair of numbers is in the order of the terminations.", "The slab is bare and stoichiometric. A learned potential (PET-OMat) chose its cut.", "The values leave out spin–orbit coupling.", "The remaining notes are on the crystal's structure and ground state.", "In a wide-gap oxide of Ti, V, Nb, Ta, Mo or W, the gap in r²SCAN is typically 0 to 15% below the measured edge of absorption, by our tests.", "With spin–orbit coupling a gap in r²SCAN is usually too narrow, so it needn't be nearer the real one than the gap without."], "caution": "Some of these results are doubtful; see the notes after them.", "structure": {"cell": {"a": 4.212, "b": 11.591, "c": 5.823, "beta": 91.01}, "sites": [["Pb", "1a", 0, 0, 0], ["Pb", "1b", -0.0028, 0.5, -0.0048], ["Pb", "2c", 0.9923, 0.2619, 0.4875], ["Zr", "1a", 0.5539, 0, 0.4537], ["Zr", "2c", 0.552, 0.2543, 0.9497], ["Ti", "1b", 0.532, 0.5, 0.451], ["O", "1a", 0.0767, 0, 0.4091], ["O", "1b", 0.1089, 0.5, 0.4264], ["O", "2c", 0.0753, 0.2604, 0.916], ["O", "2c", 0.6038, 0.1205, 0.1707], ["O", "2c", 0.6057, 0.3793, 0.6688], ["O", "2c", 0.6053, 0.1352, 0.6739], ["O", "2c", 0.6121, 0.3836, 0.1927]], "relaxed_in": "r²SCAN", "starting_structure": "a calculated one from the Materials Project", "slab": {"atoms": 100, "thickness_A": 21.1, "surface_cell": {"a": 5.82, "b": 11.59, "gamma": 90.0}}}, "values": {"mean_surface_energy_J_per_m2": null, "ionisation_energy_eV": null, "electron_affinity_eV": null}, "ground_state": {"method": "r²SCAN", "program": "dft", "energy_above_hull_meV_per_atom": 31, "magnetic_order": "none"}, "notes_on_the_results": {"notes": ["As cut, the slab has an electric field inside, from a polar cut or from charge that passes between its sides, and it wasn't relaxed. Another termination of this face needn't have one. Such a field tilts a slab's levels, and makes its energy depend on its thickness. So its figures are unreliable, and none is given as a value."], "on_the_method": {"known_error": "None applies, since it gives no value."}}, "run_times": {"this_property": ["The learned potential PET-OMat, first guess at the structure, which DFT may not use (20 atoms): 15 s on 4 vCPUs (AMD EPYC).", "The learned potential PET-OMat, screening and relaxations of candidate slabs, 5 runs (at most 128 atoms): from 1.7 min (1 face) to 12 min (14 faces) on 16 vCPUs, summing to 22 min.", "r²SCAN single point, 25 runs: from 14 s (40 atoms, 6 k-points, cell with vacuum) to 11 min (120 atoms, 35 k-points, cell with vacuum) on 16 vCPUs (AMD EPYC), summing to 65 min.", "r²SCAN single point (200 atoms, 28 k-points, cell with vacuum): 11 min on 32 vCPUs (AMD EPYC).", "r²SCAN single point, 3 runs (20 atoms): from 17 s (50 k-points) to 26 s (48 k-points) on 4 vCPUs, summing to 61 s.", "r²SCAN relaxation in a fixed cell, 2 runs (6 k-points, cell with vacuum): 49 s (40 atoms, 11 steps) and 90 s (80 atoms, 9 steps) on 16 vCPUs (AMD EPYC).", "r²SCAN single point with band energies (80 atoms, 12 k-points, bands at 29 k-points, cell with vacuum): 2.3 min on 16 vCPUs (AMD EPYC).", "r²SCAN single point with band energies, 2 runs (20 atoms, bands at 1 k-point): 17 s (20 k-points) and 17 s (24 k-points) on 4 vCPUs (AMD EPYC).", "HSE06 single point with band energies (20 atoms, 20 k-points, bands at 5 k-points): 45 s on 16 vCPUs (AMD EPYC).", "HSE06 single point (40 atoms, 6 k-points, cell with vacuum): 18 min on 16 vCPUs (AMD EPYC).", "Together these used 35 vCPU-hours.", "These runs were for 9 cuts of its faces together."]}}